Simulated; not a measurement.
{"formula": "Ba2PdZrO6", "space_group": "Fm-3m", "property": "phonon spectrum", "method": {"name": "harmonic phonons by finite displacements in r²SCAN", "program": "The DFT code for the forces and phonopy 4.13 for the interpolation, with our own scripts for the force constants and sums", "known_error": "In our tests of r²SCAN on insulators without moments, the highest optical frequency at Γ, without any longitudinal shift, was typically 1.3% from the measured one (91 crystals) and the entropy at 298 K 1.2% (62), with nine in ten within about 6 and 4%, but one soft polar mode was 30% too low."}, "notes": ["The force constants are from frozen waves at 6 distinct wavevectors, on a superlattice that is at least 16 Å across.", "The LO–TO splitting is from Born charges and ε∞ found by perturbation theory with r²SCAN.", "The sums over the modes are given whether or not the crystal survives to each temperature, and leave out anharmonicity and thermal expansion.", "An instability between the calculated wavevectors could be missed, as could a weak one to a uniform strain.", "The Debye temperature is that of a Debye spectrum with the same mean frequency, and can lie far from the usual one, which rests on the sound waves.", "The dispersion's lines are in the reciprocal axes of the conventional cell, and run from Γ up to the wave that doubles the primitive cell. A point with * is interpolated, which is least sure for the lowest branches, and can make a real mode imaginary. At ζ = 0 the longitudinal modes have their shift for that direction.", "The remaining notes are on the crystal's structure and ground state.", "In our tests on compounds of Rh, Ir, Pd, Pt or Au with oxygen or a halogen, the gap in r²SCAN was typically 30 to 50% narrower than HSE06's, which may itself be too wide."], "structure": {"cell": {"a": 8.191}, "sites": [["Ba", "8c", 0.25, 0.25, 0.25], ["Pd", "4a", 0, 0, 0], ["Zr", "4b", 0.5, 0.5, 0.5], ["O", "24e", 0.2458, 0, 0]], "relaxed_in": "r²SCAN", "starting_structure": "a calculated one from the Alexandria database"}, "values": {"has_imaginary_modes": false, "highest_frequency_cm-1": 758, "optical_frequencies_at_gamma_cm-1": [120, 120, 120, 131, 131, 131, 137, 137, 137, 254, 254, 254, 287, 287, 287, 349, 349, 349, 350, 350, 350, 514, 514, 514, 633, 633, 749], "frequencies_at_zone_boundary_cm-1": {"L": [90, 90, 100, 104, 104, 117, 177, 177, 187, 187, 200, 223, 229, 254, 257, 257, 316, 316, 318, 318, 354, 354, 397, 411, 569, 569, 620, 620, 703, 755], "X": [95, 97, 97, 98, 98, 151, 151, 152, 154, 193, 228, 243, 243, 267, 267, 285, 285, 302, 302, 309, 356, 356, 399, 402, 513, 513, 517, 633, 691, 741]}, "dispersion_cm-1": {"(ζ, 0, 0)": {"ζ = 0": [0, 0, 0, 120, 120, 120, 131, 131, 131, 137, 137, 150, 254, 254, 287, 287, 287, 306, 349, 349, 350, 350, 350, 379, 514, 514, 633, 633, 698, 750], "ζ = 1/2": [66, 66, 109, 112, 112, 116, 141, 141, 143, 188, 189, 189, 254, 262, 262, 284, 284, 299, 326, 326, 360, 360, 376, 404, 513, 513, 605, 633, 698, 749], "ζ = 1": [95, 97, 97, 98, 98, 151, 151, 152, 154, 193, 228, 243, 243, 267, 267, 285, 285, 302, 302, 309, 356, 356, 399, 402, 513, 513, 517, 633, 691, 741]}, "(ζ, ζ, 0)": {"ζ = 0": [0, 0, 0, 120, 120, 120, 131, 131, 131, 137, 137, 150, 254, 254, 287, 287, 287, 306, 349, 349, 350, 350, 350, 379, 514, 514, 633, 633, 698, 750], "ζ = 1/2": [83, 83, 100, 108, 109, 124, 151, 177, 190, 192, 195, 198, 241, 242, 264, 285, 288, 320, 323, 340, 344, 344, 393, 410, 514, 569, 617, 620, 700, 750], "ζ = 1": [95, 97, 97, 98, 98, 151, 151, 152, 154, 193, 228, 243, 243, 267, 267, 285, 285, 302, 302, 309, 356, 356, 399, 402, 513, 513, 517, 633, 691, 741]}, "(ζ, ζ, ζ)": {"ζ = 0": [0, 0, 0, 120, 120, 120, 131, 131, 131, 137, 137, 150, 254, 254, 287, 287, 287, 306, 349, 349, 350, 350, 350, 379, 514, 514, 633, 633, 698, 750], "ζ = 1/4*": [62, 62, 101, 110, 115, 115, 153, 153, 159, 162, 165, 165, 255, 255, 275, 283, 298, 298, 335, 335, 355, 355, 372, 399, 536, 536, 629, 629, 685, 757], "ζ = 1/2": [90, 90, 100, 104, 104, 117, 177, 177, 187, 187, 200, 223, 229, 254, 257, 257, 316, 316, 318, 318, 354, 354, 397, 411, 569, 569, 620, 620, 703, 755]}}, "density_of_states": {"bin_width_cm-1": 40, "percent_of_modes": [0, 2, 16, 6, 11, 7, 9, 9, 12, 3, 4, 0, 2, 4, 2, 5, 0, 3, 3]}, "mean_frequency_cm-1": 307, "mean_frequency_by_element_cm-1": {"Ba": 112, "Pd": 266, "Zr": 227, "O": 393}, "debye_temperature_of_the_mean_frequency_K": 590, "widest_gap_cm-1": 102, "branch_groups": [{"branches": 24, "range_cm-1": [0, 411], "kinetic_energy_percent": {"O": 51, "Ba": 25, "Zr": 12, "Pd": 11}}, {"branches": 4, "range_cm-1": [513, 633], "kinetic_energy_percent": {"O": 94}}, {"branches": 1, "range_cm-1": [685, 703], "kinetic_energy_percent": {"O": 95}}, {"branches": 1, "range_cm-1": [741, 758], "kinetic_energy_percent": {"O": 98}}], "zero_point_energy_meV_per_atom": 57.2, "vibrational_free_energy_meV_per_atom": {"50 K": 57, "100 K": 55, "200 K": 44, "298 K": 25, "600 K": -72, "1000 K": -257}, "vibrational_entropy_J_per_K_mol_atoms": {"50 K": 1.5, "100 K": 5.8, "200 K": 15.0, "298 K": 22.5, "600 K": 38.0, "1000 K": 50.3}, "isochoric_heat_capacity_J_per_K_mol_atoms": {"50 K": 3.6, "100 K": 9.6, "200 K": 16.9, "298 K": 20.3, "600 K": 23.5, "1000 K": 24.4}, "isochoric_specific_heat_at_298_K_J_per_g_K": 0.357, "mean_on_site_force_constant_N_per_m": {"Ba": 113, "Pd": 541, "Zr": 326, "O": 175}, "rms_displacement_along_one_axis_at_298_K_Å": {"Ba": 0.073, "Pd": 0.046, "Zr": 0.055, "O": 0.081}, "rms_displacement_along_one_axis_at_0_K_Å": {"Ba": 0.034, "Pd": 0.027, "Zr": 0.031, "O": 0.058}}, "ground_state": {"method": "r²SCAN", "program": "dft", "energy_above_hull_meV_per_atom": 9, "magnetic_order": "none"}, "notes_on_the_results": {"notes": ["The optical frequencies at Γ are without the shift of the longitudinal modes, which takes none above the highest.", "The zone's boundary is listed only where a wave doubles the cell. The softest mode there has 86% of its kinetic energy on Ba and 12% on Zr, and moves the atoms mostly across the wavevector. Ba moves furthest."]}, "run_times": {"this_property": ["r²SCAN single point (10 atoms, 256 k-points): 8 s on 4 vCPUs (AMD EPYC).", "r²SCAN single point, 24 runs: from 9 s (10 atoms, 256 k-points) to 47 s (40 atoms, 64 k-points) on 16 vCPUs, summing to 10 min.", "r²SCAN DFPT permittivity and Born charges with their ground state (10 atoms, 6×6×6 k-mesh, further k-points of its own for the field's response): 23 s on 16 vCPUs (AMD EPYC).", "phonopy, phonon spectrum and thermal properties from given force constants (10 atoms): 2 s on 4 vCPUs (AMD EPYC).", "phonopy, phonon density of states from given force constants (10 atoms): 2 s on 4 vCPUs (AMD EPYC).", "phonopy, phonon dispersion from given force constants (10 atoms): 1 s on 4 vCPUs (AMD EPYC).", "Together these used 2.8 vCPU-hours."]}}